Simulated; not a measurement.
{"formula": "TiRh3", "space_group": "Pm-3m", "property": "relaxed structure and ground state", "method": {"name": "AM05", "program": "VASP 6.6.1", "in_general": "The crystal is relaxed with density functional theory in VASP, a plane-wave PAW code, using AM05, a GGA functional, with spin. DFT starts from a learned potential's guess (PET-MAD or PET-OMat) where that lies near the starting structure, and from the starting structure too where the guess goes far. A few collinear magnetic orders are tried wherever a moment survives, and the relaxation keeps the starting symmetry unless such an order lowers it. All this is at 0 K, for perfectly ordered crystals, without zero-point energy, spin–orbit coupling, a Hubbard U or long-range dispersion forces. VASP gives the energies, forces and stresses, and our own optimiser moves the atoms and the cell, with the stress corrected for the finite cutoff."}, "values": {"volume_Å3_per_atom": 13.65, "density_g_per_cm3": 10.84, "formation_energy_eV_per_atom": -0.629, "band_gap_eV": 0.0, "magnetic_order": "none"}, "structure": {"cell": {"a": 3.794}, "sites": [["Ti", "1a", 0, 0, 0], ["Rh", "3c", 0, 0.5, 0.5]], "relaxed_in": "AM05", "starting_structure": "a measured one from the Crystallography Open Database", "before_relaxation": {"space_group": "Pm-3m", "cell": {"a": 3.822}, "sites": [["Ti", "1a", 0, 0, 0], ["Rh", "3c", 0, 0.5, 0.5]]}}, "measured": ["Measured at an unlisted temperature: a = 3.822 Å (Transactions of the American Institute of Mining, Metallurgical and Petroleum Engineers 215, 976, 1959; COD 1537861). The relaxed volume is 2.2% smaller."], "notes_on_the_results": {"notes": ["Relaxed TiRh₃: space group Pm-3m, 4 atoms in the primitive cell, 13.65 Å³ per atom, 10.84 g/cm³", "Neighbours: Ti has 12 Rh at 2.68 Å [cuboctahedron]. Rh has 4 Ti at 2.68 Å and 8 Rh at 2.68 Å [cuboctahedron]. The shortest Ti–Ti distance is 3.79 Å.", "Formation energy: −0.629 eV per atom, from ω-Ti (space group P6/mmm; AM05 puts this form 16 meV per atom lower than hcp Ti) and fcc Rh (space group Fm-3m).", "Magnetism: no moments. No lower state came from starting with parallel spins.", "Band gap (AM05): none, so it is a metal. The density of states at the Fermi level, averaged over about 0.1 eV, is 0.86 per eV per atom."]}, "run_times": {"this_calculation": ["VASP, AM05 single point, 3 runs (4 atoms, light settings): from 13 s (5×5×5 k-mesh, spin-polarised) to 27 s (500 k-points, spin-polarised) on 16 vCPUs, summing to 58 s.", "The learned potential PET-OMat, finite-difference Hessian to precondition DFT's relaxation, 2 runs (4 atoms): 7 s each on 4 vCPUs (Intel Xeon).", "VASP, AM05 relaxation, 2 runs (4 atoms, 3 steps): 45 s (500 k-points) and 69 s (2,048 k-points) on 16 vCPUs (AMD EPYC).", "VASP, AM05 single point with band energies (4 atoms, 864 k-points, bands at 85 k-points): 29 s on 16 vCPUs (AMD EPYC).", "Together these used 55 vCPU-minutes."]}}